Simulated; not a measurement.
{"formula": "Cs3Rb(TeO3)2", "space_group": "P-3m1", "property": "Bader charges", "method": {"name": "r²SCAN+rVV10, with Bader's analysis of the density", "program": "our DFT code", "known_error": "In our tests on over 100 crystals, our DFT code's and VASP's mean charges of an element differed by 0.01 e in the median, and by about 0.3 e at most, in perchlorates, where our DFT code's match a calculation with all the electrons."}, "notes": ["A Bader charge is not an oxidation state: in a salt it's usually smaller, and in an alloy it also counts how the atoms share the space.", "Our own script averages the atoms' charges, and gives any maximum of the density on a bond between two like atoms of a non-metal or metalloid to those atoms.", "The values leave out spin–orbit coupling.", "The remaining notes are on the crystal's structure and ground state.", "The gap in r²SCAN+rVV10 is typically 20 to 30% too narrow, by our tests."], "values": {"mean_charges_e": {"Cs": 0.85, "Rb": 0.88, "Te": 2.1, "O": -1.27}, "mean_basin_volumes_Å3": {"Cs": 36.3, "Rb": 23.8, "Te": 26.7, "O": 18.6}}, "structure": {"cell": {"a": 6.611, "c": 7.858}, "sites": [["Cs", "1a", 0, 0, 0], ["Cs", "2d", "1/3", "2/3", 0.3598], ["Rb", "1b", 0, 0, 0.5], ["Te", "2d", "1/3", "2/3", 0.8308], ["O", "6i", 0.1892, 0.8108, 0.7227]], "relaxed_in": "r²SCAN+rVV10", "starting_structure": "a calculated one from the Alexandria database"}, "ground_state": {"method": "r²SCAN+rVV10", "program": "our DFT code", "energy_above_hull_meV_per_atom": 0, "magnetic_order": "none"}, "run_times": {"this_property": ["Our DFT code, r²SCAN+rVV10 single point with Bader charges (12 atoms, 144 k-points): 32 s on 4 vCPUs (Intel Xeon)."]}}